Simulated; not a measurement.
{"step": "Hf(N(CH3)2)2(NH3)* → Hf(N(CH3)2)2* + NH3*", "face": "HfN(100)", "about": "Part of a network of reactions for the thermal atomic layer deposition of HfN on itself. The slab was cut from the crystal at rev-vdW-DF2's lattice (a = 4.529 Å), and is 6.9 Å thick, with its lowest 50% of atoms held and Hf and N outermost. In rev-vdW-DF2 it had the lowest surface energy of 6 endings with the film's own formula, of 6 low-index faces that aren't polar, each in its smallest cell. In rev-vdW-DF2's tests of this slab with Cl, CO and an adatom, a finer k-mesh than the energies' moved an energy of adsorption by up to 0.02 eV (1.1%), a wider cell (where the site was the same) by 0.01 eV (0.6%), and more held layers by 0.07 eV (3.0%), where the percentages are of those energies' mean size. Its low work function can bring the program's warning of density in the vacuum, but 7.5 Å more vacuum moved the energies of NH₃, NH₂ and Br by at most 0.001 eV (0.1% of their binding). Vibrations are taken on a rigid slab, so by the reduced mass the stretch of a bond to one of its N, other than H's, can be a quarter or more too low.", "method": "Plane-wave PAW DFT in our DFT code. rev-vdW-DF2 made the structures and vibrations, from starts that learned potentials proposed, and r²SCAN+rVV10, optB88-vdW and RPBE are single points on those structures. optB88-vdW is close kin to rev-vdW-DF2, so their agreement shows little, and RPBE has no dispersion, so it binds large fragments too weakly. A star marks what is adsorbed. Each fragment is alone in its cell on a clean face, where a film that grows is crowded and rough. Energies are electronic, with no zero-point energy unless they say so. The slab is Hf40N40, with its lowest 40 atoms held, in a cell of 1.03 nm² by 25 Å, with a dipole correction. Its k-mesh is 2×2 shifted for structures and 3×3 for energies, which are extrapolated from a Gaussian smearing of 0.2 eV. Each energy had a search for lower electronic states. rev-vdW-DF2's also tested for a magnet, and the other methods have spin only where it found one. Wavenumbers are with the slab held still, so by the reduced mass the stretch of a bond to one of its atoms is too low, by up to about half where that atom is much the lighter. Reactants and products are each at their lowest found, and apart, from runs that aren't among those timed here. Atoms count as bonded within 1.22 times the sum of their covalent radii plus 0.1 Å, and hollows of different stacking aren't told apart.", "search": "The learned potential PET-MAD began 18 scans and 40 guesses with the bonds half made, and refined the lowest, which it also tried at 24 other places. Another learned potential climbed from 32 copies of the lowest tops. DFT tried 2 of the lowest paths, and a lower one may exist. Moves between sites and conformers are taken to be faster than the step. One calculator jumped between all these structures, which is the likely cause of any warning on its trajectory's energy.", "known_errors": ["Against 15 barriers of small molecules on Ru, Rh, Ir and NiAl, derived from measurements (three are those of functionals that match molecular beams, one of them RPBE), the mean absolute error was 0.41 eV (46% of the mean size) in rev-vdW-DF2, 0.50 (55%) in r²SCAN+rVV10, 0.35 (39%) in optB88-vdW and 0.16 (18%) in RPBE. On average rev-vdW-DF2 put the 7 from the gas 0.56 eV (77%) too low, the 5 splittings on the surface 0.29 eV (31%) too low and the 3 recombinations 0.28 eV (22%) too high. In rev-vdW-DF2, 29 differences between them of over 0.2 eV (0.87 on average) were 58% off, and 86% had the right sign. So rev-vdW-DF2 missed our pass mark (0.2 eV and 25%, with differences under 50% off and 85% right in sign). RPBE met it. Trends between faces are barely tested. No measured case had a halogen, a precursor or a large ligand, or was on Mo or a silicide.", "In all 26 whole reactions that were checked against tabulated enthalpies (of metal halides, carbonyls and RuO₄), all four methods put the way from the gaseous precursor to the film too far uphill, by a mean 1.6 to 1.9 eV a molecule (47% to 57% of the mean size). Their spread doesn't show this error, and how it's shared among the steps is unknown.", "A random 162 steps were searched again on PET-MAD alone, about three times as hard and from another seed. In rev-vdW-DF2 its top was over 0.1 eV lower (about 14% of a typical barrier) in 24, and that much higher in 11. Only 10 of the lower ones were converged saddles that lead to the products, and those were at most 0.5 eV lower.", "As a test of the program alone, VASP made r²SCAN+rVV10 single points on the same structures for 1099 steps of smaller fragments without spin. Its barriers differed from our DFT code's by a mean 0.004 eV (0.6% of their mean size), and by at most 0.03."], "outcome": "On the lowest proposed path DFT couldn't converge this step's saddle, so the barrier is only an estimate, which may be too high or too low. The top is no stationary point: DFT relaxed it with its reacting coordinates held where PET-MAD's path was highest, and with springs on any other bond within the adsorbate that was about to part. ", "reaction_energy_eV": {"rev-vdW-DF2": -0.05, "r²SCAN+rVV10": -0.02, "optB88-vdW": -0.05, "RPBE": 0.0, "range": "0.05 eV, of values near zero (0.03 eV without RPBE)", "signs": "too near zero to tell"}, "in_rev-vdW-DF2": {"apart": {"Hf(N(CH3)2)2(NH3)*": "Hf to 4 Hf and 1 N; N to 1 Hf (×2)", "Hf(N(CH3)2)2*": "Hf to 4 Hf and 1 N; N to 1 Hf (×2)", "NH3*": "N to 1 Hf"}, "at_the_top": {"bonds_to_the_slab_Å": {"Hf1–N(s)": [2.04], "Hf1–Hf(s)": [3.07, 3.07, 3.09, 3.1], "N6–Hf(s)": [2.38], "N15–Hf(s)": [2.38]}, "own_bonds_Å": {"Hf1–N6": 2.23, "C2–N6": 1.47, "N6–C7": 1.47, "Hf1–N15": 2.23, "C11–N15": 1.47, "N15–C16": 1.47}, "bader_charge_e": -0.31, "bader_charges_e": {"Hf1": 1.26, "C2": 0.29, "N6": -1.22, "C7": 0.3, "C11": 0.3, "N15": -1.22, "C16": 0.29, "N20": -1.09}, "work_function_eV": {"clean": 2.87, "with_it": 2.42}, "d_band_centre_of_the_bonded_atoms_when_clean_eV": 1.44, "largest_move_of_a_slab_atom_Å": 0.13, "wavenumbers_cm-1": "141i 63 69 73 84 99 111 131 136 148 150 163 168 220 228 235 249 267 269 271 290 297 314 369 372 472 479 888 895 1021 1023 1063 1066 1072 1092 1095 1113 1116 1198 1199 1361 1362 1385 1387 1412 1415 1430 1431 1436 1437 1448 1450 1588 1590 2783 2801 2809 2823 2852 2854 2871 2873 2986 2989 2998 3008 3246 3368 3420", "structure_Å": "Hf1 0.00 0.00 2.00; C2 -2.99 0.20 2.98; H3 -2.93 -0.84 2.62; H4 -2.90 0.20 4.08; H5 -4.00 0.60 2.74; N6 -1.95 1.03 2.35; C7 -2.05 2.38 2.91; H8 -1.91 2.38 4.01; H9 -1.30 3.04 2.46; H10 -3.06 2.81 2.72; C11 3.13 -0.28 2.92; H12 3.05 -0.16 4.02; H13 4.07 -0.86 2.74; H14 3.25 0.71 2.46; N15 1.97 -0.98 2.35; C16 1.90 -2.31 2.98; H17 1.85 -2.24 4.08; H18 2.81 -2.91 2.74; H19 1.01 -2.85 2.62; N20 1.38 2.71 3.01; H21 2.15 2.38 3.60; H22 0.69 3.14 3.63; H23 1.77 3.48 2.44; Hf(s) 1.05 2.08 -0.05; Hf(s) 2.07 -1.05 -0.03; Hf(s) -2.07 1.03 -0.03; Hf(s) -1.05 -2.09 -0.03; N(s) 0.00 -0.01 -0.05"}}, "run_times": ["a search for a fragment's poses with the learned potential PET-MAD (103 atoms): 763 s on 16 vCPUs (Intel Xeon).", "a search for a step's saddles with the learned potential PET-MAD (103 atoms): 1,997 s on 16 vCPUs (Intel Xeon).", "rev-vdW-DF2 search for a saddle and its ends in our DFT code, with the learned potential PET-MAD choosing the steps, 2 runs (103 atoms): 440 to 6,372 s each on 16 vCPUs (Intel Xeon).", "rev-vdW-DF2 relaxation of a slab in our DFT code (80 atoms): 41 s on 16 vCPUs (AMD EPYC).", "rev-vdW-DF2 single point on a slab in our DFT code, with a search for lower electronic states, 3 runs (80 to 103 atoms): 50 to 1,349 s each on 16 vCPUs (AMD EPYC, Intel Xeon).", "r²SCAN+rVV10 single point on a slab in our DFT code, with a search for lower electronic states, 2 runs (80 to 103 atoms): 185 to 396 s each on 16 vCPUs (AMD EPYC, Intel Xeon).", "optB88-vdW single point on a slab in our DFT code, with a search for lower electronic states, 2 runs (80 to 103 atoms): 68 to 105 s each on 16 vCPUs (AMD EPYC, Intel Xeon).", "RPBE single point on a slab in our DFT code, with a search for lower electronic states, 2 runs (80 to 103 atoms): 60 to 69 s each on 16 vCPUs (AMD EPYC).", "searches for saddles and their ends with a learned potential, and not DFT (103 atoms): 38 s on one shared H100.", "rev-vdW-DF2 force constants of an adsorbate by finite differences in our DFT code, 4 runs (103 atoms): 676 to 1,123 s each on 16 vCPUs (AMD EPYC, Intel Xeon)."]}